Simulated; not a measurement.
{"formula": "Gd2Cu(SO4)2(TeO3)2", "space_group": "P-1", "property": "magnetocrystalline anisotropy and orbital moments", "method": {"name": "r²SCAN with spin–orbit coupling, in the projected form, by second variation, and then self-consistently", "program": "dft", "known_error": "Our tests hardly cover such a crystal, and so don't give its error. r²SCAN has no unique form for spins that can tilt. On 60 random magnets with small cells, in the DFT code but with older PAW data and coarser k-meshes, the spin–orbit part in its multicollinear form, which we trust less, differed from the projected form's by a median of 21%, and had the other sign for 6."}, "notes": ["These values belong to the calculated collinear order, which may well not be the real one, and another order would have others.", "A half-filled f shell has next to no orbital moment, so its own anisotropy is small. In our tests on gadolinium and on compounds of it and of europium, the results that passed our checks missed the measured anisotropy by up to 0.4 meV for each such atom in insulators, in r²SCAN, and by up to 1.8 in metals, in PBEsol.", "The anisotropy is for 0 K, and includes the dipolar energy. We haven't tested the orbital moments against measurements.", "An element's sites are numbered as they come in the structure.", "The remaining notes are on the crystal's structure and ground state.", "In our tests on ten oxides and oxychlorides of divalent Cu, the gap in r²SCAN with a U missed measured ones by 0.4 eV on average, and was from 1.0 too narrow to 0.4 too wide.", "r²SCAN+U can choose the wrong magnetic order, or give one to a crystal that really has none."], "caution": "Some of these results are doubtful; see the notes after them.", "values": {"anisotropy_constant_MJ_per_m3": 0.21, "anisotropy_energy_meV_per_magnetic_atom": 0.13, "easy_axis": "[0.18 1 −0.48]", "hard_axis": "[1 −0.05 0.73]", "direction_is_clear_of_the_known_error": false, "spin_magnetisation_T": 0.61, "orbital_moments_μB": {"spins along [0.18 1 −0.48]": {"Gd": 0.016, "Cu": 0.059, "O4": -0.002}, "spins along [1 −0.06 −0.58]": {"Gd": 0.015, "Cu": 0.058, "O4": -0.002}}}, "structure": {"cell": {"a": 5.196, "b": 7.909, "c": 8.196, "alpha": 62.34, "beta": 74.11, "gamma": 85.33}, "sites": [["Gd", "2i", 0.0688, 0.2503, 0.5198], ["Cu", "1a", 0, 0, 0], ["Te", "2i", 0.4914, 0.7299, 0.1512], ["S", "2i", 0.2547, 0.7459, 0.7531], ["O", "2i", 0.1376, 0.747, 0.9361], ["O", "2i", 0.1465, 0.584, 0.7437], ["O", "2i", 0.1794, 0.9194, 0.5944], ["O", "2i", 0.2534, 0.928, 0.1543], ["O", "2i", 0.258, 0.5614, 0.3865], ["O", "2i", 0.2717, 0.1865, 0.7593], ["O", "2i", 0.4516, 0.2611, 0.2816]], "relaxed_in": "r²SCAN+U (U = 3 eV on Cu)", "starting_structure": "a measured one from the Crystallography Open Database"}, "ground_state": {"method": "r²SCAN+U", "program": "dft", "energy_above_hull_meV_per_atom": 0, "magnetic_order": "ferromagnetic", "kind_of_order_is_decided_in_this_method": false}, "notes_on_the_results": {"notes": ["These values may be far off, even in sign, since it is an insulator whose Cu has 5 of one spin's d orbitals, and 4 of the other's, over 80% full.", "Spin–orbit coupling is added to the collinear state by second variation, and then self-consistently. In r²SCAN the spin moments within atomic spheres are Gd 6.87, Cu 0.70, O4 0.07, O6 0.07 μB. This calculation leaves out the U, so its moments and gap differ from the ground state's. The magnetic atoms are taken to be those of Gd and Cu. Without spin–orbit coupling, and on a rough k-mesh, the gap is about 1.6 eV. With the coupling, the narrowest in the self-consistent runs is 1.58 eV.", "The easiest direction comes out as [0.18 1 −0.48]. Spins along [1 −0.06 −0.58] cost 0.128 meV per magnetic atom more, and along [1 −0.05 0.73], the hardest, 0.157. The barrier between the first two is K = 0.215 MJ/m³. K is less than semilocal functionals can miss by for half-filled f shells, so which direction is easier isn't settled.", "In meV per magnetic atom, the energy along [1 −0.06 −0.58] less that along [0.18 1 −0.48] is made of +0.099 from spin–orbit coupling in second variation, −0.001 from making it self-consistent and +0.030 from the dipolar fields between the atoms (without a sample's shape). Half the change in each element's spin–orbit energy is Gd +0.083, Cu −0.002, Te +0.013, S +0.000, O +0.004. That splits what two elements cause together equally between them, and would add up to the first part if second order were exact.", "Orbital moments are means over a site's atoms, projected on orthogonalised (Löwdin) atomic orbitals, in second variation, and positive where parallel to the atom's spin.", "The anisotropy field 2|K|/M would be 0.89 T and the hardness 0.85, but no field, magnetic hardness or energy product is given as a value, since K's sign isn't settled.", "The dipolar part is summed over the spin density of the run without spin–orbit coupling. It leaves out each atom's field on itself, taking an atom to be all the points that lie nearest to it.", "In its projected form, r²SCAN sees the spin density only along the direction that is being tested, so a tilt of the spins away from that direction has no exchange field.", "The finest k-mesh has 360 points, with a smearing of 0.05 eV. The directions are compared by their free energies at that smearing. The PAW data and the cutoff, of 594 eV, are the defaults of the DFT code.", "The remaining notes are on the crystal's structure and ground state.", "The magnetic order is undecided, since the lowest states are too close to rank with confidence.", "The gap depends on the order: in r²SCAN+U and on the same k-points, another state, with opposed spins and no net moment, has a gap that is 0.26 eV wider."]}, "run_times": {"this_property": ["r²SCAN single point (21 atoms, 45 k-points, spin-polarised): 21 s on 16 vCPUs (Intel Xeon).", "NumPy and SciPy, dipolar sum over the spin density: 10 s on 16 vCPUs (Intel Xeon).", "r²SCAN single point with force-theorem magnetic anisotropy, continued from the converged state (21 atoms, 45 k-points, 360-point k-mesh for the non-self-consistent bands, spin-polarised): 2.6 min on 16 vCPUs (Intel Xeon).", "r²SCAN+SOC single point, 6 runs (21 atoms, 360 k-points, non-collinear): 4.2 to 11 min each on 16 vCPUs (Intel Xeon), summing to 37 min.", "Together these used 11 vCPU-hours."]}}